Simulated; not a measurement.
{"formula": "La2In3Sn", "space_group": "Pmm2", "property": "relaxed structure and formation energy", "method": {"name": "r²SCAN", "program": "dft", "known_error": "On alloys and other crystals with few anions or none in our tests, it missed measured formation enthalpies by 0.05 eV per atom and volumes by 1.5% on average. Its competing phases and elements may have used any of our builds. Put on one zero, their energies agreed within 0.13 meV per atom in nine of ten, but about one magnetic run in fifty ended in another state."}, "notes": ["A learned potential took the relaxation's first steps, and DFT finished it. No distortion of lower symmetry was looked for, except any that an order of spins or orbitals brings, so the crystal may be unstable against one.", "The values with spin–orbit coupling rest on a further run, with no atom moved. All the others leave it out.", "The hull is built from a list of measured and predicted phases of these elements, in the same method. Most of those were relaxed by a learned potential and then loosely by DFT, which in a few left the potential's cell as it was.", "The states at the Fermi level are averaged over about 0.1 eV.", "A label such as La1 counts that element's sites, in the structure's order.", "The formation energy is relative to double hcp La, tetragonal In and grey Sn.", "Our list of phases has no other structure of this formula, so none was compared.", "r²SCAN puts grey tin, the reference for Sn, about 0.1 eV per atom too far below white tin, the metal (against the real difference in Mehl et al., arXiv:2010.07168). So a metal's formation energy can be about 0.1 eV too high for each Sn atom, as our fit to measured intermetallics also finds, with a wide scatter. That changes its energy above the hull only where elemental Sn is a competing phase."], "structure": {"cell": {"a": 4.471, "b": 4.777, "c": 8.264}, "sites": [["La", "1a", 0, 0, 0], ["La", "1b", 0, 0.5, 0.4901], ["In", "1c", 0.5, 0, 0.3335], ["In", "1c", 0.5, 0, 0.665], ["In", "1d", 0.5, 0.5, 0.8238], ["Sn", "1d", 0.5, 0.5, 0.1592]], "relaxed_in": "r²SCAN", "before_relaxation": {"source": "a calculated one from the Alexandria database", "space_group": "Pmm2", "cell": {"a": 4.219, "b": 4.904, "c": 8.446}, "sites": [["La", "1a", 0, 0, 0], ["La", "1b", 0, 0.5, 0.4843], ["In", "1c", 0.5, 0, 0.3291], ["In", "1c", 0.5, 0, 0.6618], ["In", "1d", 0.5, 0.5, 0.8224], ["Sn", "1d", 0.5, 0.5, 0.1574]]}}, "values": {"formation_energy_eV_per_atom": -0.664, "energy_above_hull_meV_per_atom": 63, "cohesive_energy_eV_per_atom": 3.72, "band_gap_eV": 0.0, "states_at_fermi_level_per_eV_per_atom": 0.42, "unenhanced_sommerfeld_coefficient_mJ_per_K2_per_mol_of_atoms": 1.0, "density_g_per_cm3": 6.97, "volume_Å3_per_atom": 29.42, "magnetic_order": "none", "formation_energy_with_spin_orbit_eV_per_atom": -0.67, "band_gap_with_spin_orbit_eV": 0.0, "states_at_fermi_level_with_spin_orbit_per_eV_per_atom": 0.42, "dimensions_of_bonding": 3, "is_polar": true, "nearest_neighbours_Å": {"In–In": 2.72, "In–Sn": 2.77, "La–In": 3.52, "La–Sn": 3.53}, "neighbours": {"La1": "4 Sn at 3.53 Å and 8 In (2 at 3.55, 2 at 3.56 and 4 at 3.58 Å)", "La2": "10 In (4 at 3.52, 2 at 3.55 and 4 at 3.58 Å) and 2 Sn at 3.53 Å", "In1": "1 In at 2.74 Å, 2 Sn at 2.79 Å and 6 La (4 at 3.52 and 2 at 3.55 Å)", "In2": "3 In (2 at 2.72 and 1 at 2.74 Å) and 6 La (2 at 3.56 and 4 at 3.58 Å)", "In3": "2 In at 2.72 Å, 1 Sn at 2.77 Å and 6 La (2 at 3.55 and 4 at 3.58 Å)", "Sn": "3 In (1 at 2.77 and 2 at 2.79 Å) and 6 La at 3.53 Å"}, "lowest_mixture_of_other_formulas": [{"formula": "La6In5Sn5", "space_group": "Amm2", "share_of_atoms": 0.533, "formation_energy_eV_per_atom": -0.812, "structure_is_from": "our own calculations"}, {"formula": "LaIn3", "space_group": "P6_3/mmc", "share_of_atoms": 0.267, "formation_energy_eV_per_atom": -0.598, "structure_is_by_analogy": true}, {"formula": "LaIn2", "space_group": "Imma", "share_of_atoms": 0.2, "formation_energy_eV_per_atom": -0.67, "structure_is_from": "the Materials Project"}], "energy_above_that_mixture_meV_per_atom": 63}, "notes_on_the_results": {"notes": ["No lower state came from starting with parallel or opposed spins."]}, "run_times": {"relaxation_and_ground_state": ["The learned potential PET-MAD, first guess at the structure, which DFT may not use (6 atoms): 12 s on 4 vCPUs (AMD EPYC).", "r²SCAN single point, 11 runs: from 10 s (6 atoms, 180 k-points, light settings) to 41 s (6 atoms, 72 k-points, spin-polarised) on 4 vCPUs, summing to 4.1 min.", "r²SCAN single point, 2 runs (12 atoms, spin-polarised, light settings): 11 s (96 k-points) and 13 s (108 k-points) on 16 vCPUs (AMD EPYC).", "r²SCAN relaxation, 2 runs (6 atoms): 15 s (540 k-points, 4 steps) and 17 s (252 k-points, 6 steps) on 16 vCPUs (AMD EPYC).", "r²SCAN single point with band energies (6 atoms, 240 k-points, bands at 240 k-points): 11 s on 16 vCPUs (AMD EPYC).", "r²SCAN single point with density of states (6 atoms, 108 k-points, 864-point k-mesh for the density of states): 26 s on 4 vCPUs (Intel Xeon).", "r²SCAN+SOC single point with density of states (6 atoms, 108 k-points, 864-point k-mesh for the density of states): 23 s on 16 vCPUs (AMD EPYC).", "Together these used 43 vCPU-minutes."]}}